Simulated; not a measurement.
{"formula": "C6H12O4", "space_group": "P2/c", "property": "orbital make-up of the electronic states", "method": {"name": "r²SCAN+rVV10, with Löwdin's projections of the states", "program": "our DFT code", "known_error": "In our tests on 61 crystals, our DFT code and VASP agreed within 0.05 eV on a centre and 1 point on a share nine times in ten, but another choice of orbitals often changes a share by 10 to 60% of itself, and typically moves a centre by 0.1 eV, or by 0.3 for an early metal's d and 0.7 for a metal's p."}, "notes": ["Our DFT code projects the states on free atoms' orbitals, made orthogonal by Löwdin's method, and our own script averages over energy, so counts and shares are approximate.", "A shell's centre is the mean energy of the middle 80% of its filled states, over all its element's atoms, and its marks are the means around their 10% and 90% points. Its count includes its share of the bonds, so a formally empty shell has one too.", "Energies are from the valence-band top, and states are counted down to −12 eV. A shell may have gaps between its marks, so its centre is a mean and needn't be a level. Weight in a distant band can pull a mark far out, and the centre too.", "The shares of the highest filled and the lowest empty state are means over any states that are degenerate with them. Those within 0.3 eV can differ, since a flatter band nearby can outweigh that state.", "The rest of the states lies in shells that aren't named, such as most elements' outer s, or in no orbital, as between the atoms.", "The remaining notes are on the crystal's structure and ground state.", "In a crystal of molecules, the gap in r²SCAN+rVV10 was typically 35 to 45% narrower than by G₀W₀ in our tests."], "caution": "Some of these results are doubtful; see the notes after them.", "structure": {"cell": {"a": 5.782, "b": 5.79, "c": 10.318, "beta": 94.59}, "sites": [["C", "4g", 0.1647, 0.1662, 0.4849], ["C", "4g", 0.2483, 0.2291, 0.6228], ["C", "4g", 0.2837, 0.2995, 0.3832], ["H", "4g", 0.1603, 0.13, 0.6935], ["H", "4g", 0.2163, 0.4123, 0.6376], ["H", "4g", 0.2188, 0.2459, 0.2857], ["H", "4g", 0.2511, 0.4833, 0.3957], ["H", "4g", 0.4341, 0.1961, 0.6367], ["H", "4g", 0.47, 0.2678, 0.3971], ["O", "4g", 0.0772, 0.2108, 0.044], ["O", "4g", 0.2044, 0.0712, 0.9557]], "relaxed_in": "r²SCAN+rVV10", "starting_structure": "a measured one from the Crystallography Open Database"}, "values": {"filled_shells": {"C 2p": {"electrons_per_atom": 2.9, "centre_eV": -4.01, "lower_mark_eV": -7.8, "upper_mark_eV": -2.1}, "H 1s": {"electrons_per_atom": 0.7, "centre_eV": -4.68, "lower_mark_eV": -11.2, "upper_mark_eV": -2.6}, "O 2p": {"electrons_per_atom": 4.2, "centre_eV": -3.48, "lower_mark_eV": -8.2, "upper_mark_eV": -0.3}}, "shares_within_0.3_eV_of_the_valence_band_top_percent": {"O 2p": 79, "C 2p": 18, "H 1s": 1, "the rest": 3}, "shares_within_0.3_eV_of_the_conduction_band_bottom_percent": {"O 2p": 71, "C 2p": 7, "H 1s": 6, "the rest": 16}, "shares_of_the_highest_filled_state_percent": {"O 2p": 78, "C 2p": 18, "H 1s": 1, "the rest": 2}, "shares_of_the_lowest_empty_state_percent": {"O 2p": 69, "C 2p": 8, "H 1s": 7, "the rest": 16}}, "ground_state": {"method": "r²SCAN+rVV10", "program": "our DFT code", "energy_above_hull_meV_per_atom": 382, "magnetic_order": "none"}, "notes_on_the_results": {"notes": ["What a shell has below the lowest energy that is counted, as in the 2s bands of N, O and F, is left out, so its count can be short. That limit may run through a band here, so the marks and centres of H 1s may depend on it.", "The remaining notes are on the crystal's structure and ground state.", "Its volume ends 7% smaller than in the measured structure from which it began. The calculation leaves out thermal and zero-point expansion.", "Another structure of this formula, a measured one (COD 5000204) in space group P2_1/c, made of separate C₃H₆O₂ molecules, lies 292 meV per atom below the crystal."]}, "run_times": {"this_property": ["Our DFT code, r²SCAN+rVV10 single point with density of states (44 atoms, 75 k-points, 600-point k-mesh for the density of states): 63 s on 16 vCPUs (Intel Xeon)."]}}